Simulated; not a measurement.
{"formula": "Hf3Fe2Ag", "space_group": "P4/mmm", "property": "magnetocrystalline anisotropy and orbital moments", "method": {"name": "r²SCAN with spin–orbit coupling, in the projected form, by second variation, summed by tetrahedra", "program": "dft", "known_error": "On 20 ferromagnetic metals in our tests, given their measured structures and orders, it had the measured easy direction for 16 and the anisotropy constant within a factor of two for 10, but another order can reverse its sign. r²SCAN has no unique form for spins that can tilt. On 60 random magnets with small cells, in the DFT code but with smearing, older PAW data and coarser k-meshes, the spin–orbit part in its multicollinear form, which we trust less, differed from the projected form's by a median of 21%, and had the other sign for 6. In the projected form, second variation came within 10% of self-consistent runs for 56 of the 58 of those that had both."}, "notes": ["With so heavy an element, second variation can be a third off a self-consistent result.", "The anisotropy is for 0 K, and includes the dipolar energy. We haven't tested the orbital moments against measurements.", "An element's sites are numbered as they come in the structure.", "The remaining notes are on the crystal's structure and ground state.", "r²SCAN puts the magnetic metals Cr, Fe and Co too low in energy beside many of their compounds, so one that has been made can seem unstable, most of all where that element is among its competing phases.", "r²SCAN can give a metal moments that are too large, or that the real one lacks, and can choose the wrong order."], "structure": {"cell": {"a": 3.17, "c": 10.198}, "sites": [["Hf", "1a", 0, 0, 0], ["Hf", "2g", 0, 0, 0.3038], ["Fe", "2h", 0.5, 0.5, 0.16], ["Ag", "1d", 0.5, 0.5, 0.5]], "relaxed_in": "r²SCAN", "starting_structure": "a calculated one from the Alexandria database"}, "values": {"anisotropy_constant_MJ_per_m3": -2.23, "anisotropy_energy_meV_per_magnetic_atom": -0.71, "easy_plane_at_right_angles_to": "c", "direction_is_clear_of_the_k_point_error": true, "orbital_moments_μB": {"spins along c": {"Hf1": -0.041, "Hf2": -0.031, "Fe": 0.035}, "spins along a": {"Hf1": -0.037, "Hf2": -0.022, "Fe": 0.028}}}, "ground_state": {"method": "r²SCAN", "program": "dft", "energy_above_hull_meV_per_atom": 89, "magnetic_order": "antiferromagnetic"}, "notes_on_the_results": {"notes": ["In the calculated order, spins are parallel out to 6.34 Å, and opposed in all of the Fe–Fe pairs at 6.94 Å and in none at 7.09 Å. The real crystal's pattern can be another.", "Spin–orbit coupling is added to the collinear state by second variation. In r²SCAN the spin moments within atomic spheres are Hf1 ±0.37, Hf2 ±0.22, Fe ±1.47 μB. The magnetic atoms are taken to be those of Fe.", "The spins lie in the plane at right angles to c. Along c they cost 0.71 meV per magnetic atom more, so K = −2.23 MJ/m³, to within about 0.14 from the k-points and how they are summed.", "In meV per magnetic atom, the energy along a less that along c is made of −0.62 from spin–orbit coupling in second variation with smearing, −0.09 from removing the smearing and −0.01 from the dipolar fields between the atoms (without a sample's shape). Half the change in each element's spin–orbit energy is Hf −0.65, Fe +0.03, Ag +0.09. That splits what two elements cause together equally between them, and would add up to the first part if second order were exact.", "Orbital moments are means over a site's atoms, projected on orthogonalised (Löwdin) atomic orbitals, in second variation, and positive where parallel to the atom's spin.", "The dipolar part is summed over the spin density of the run without spin–orbit coupling. It leaves out each atom's field on itself, taking an atom to be all the points that lie nearest to it.", "In its projected form, r²SCAN sees the spin density only along the direction that is being tested, so a tilt of the spins away from that direction has no exchange field.", "The finest k-mesh has 5,292 points. The directions' energies are summed on it by tetrahedra, which have no smearing but converge more slowly with the k-mesh. The density, the spin and orbital moments and the elements' shares have a Gaussian smearing of 0.1 eV. The PAW data and the cutoff, of 561 eV, are the defaults of the DFT code."]}, "run_times": {"this_property": ["r²SCAN single point (12 atoms, 196 k-points, spin-polarised): 48 s on 8 vCPUs (Intel Xeon).", "NumPy and SciPy, dipolar sum over the spin density: 4 s on 8 vCPUs (Intel Xeon).", "r²SCAN single point with force-theorem magnetic anisotropy, continued from the converged state, 3 runs (12 atoms, 196 k-points, spin-polarised): from 80 s to 10 min (5,292-point k-mesh for the non-self-consistent bands) on 8 vCPUs (Intel Xeon), summing to 15 min.", "Together these used 2.1 vCPU-hours."]}}